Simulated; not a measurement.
{"series": "Ions by the loss of OH2 from M(CO)4(OH2), in the gas", "what_changes": "the central atom, M", "about": "These values are gathered from the members' own records, and the series may have further members that aren't given here. A pair of members is compared in the methods that have both. The methods disagree on it if two put it in opposite orders, each by more than any stated margin, and it's otherwise too close to tell if one is within that margin. Signs are counted likewise. A percentage is null where the mean size is within the margin. Agreement between methods doesn't show that they're right.", "quantities": [{"quantity": "the threshold at 0 K of dissociative ionisation, in eV", "methods_and_checks": ["A threshold is the least energy that an electron has to bring for the parts at rest, with no barrier or resonance calculated, and a negative one means that the step gives out energy. Single points in PySCF, in a triple-zeta basis with diffuse functions (quadruple zeta for CCSD(T)), on ωB97X-D3(BJ) structures, with a shared spin–orbit shift and, unless the value is vertical, zero-point energy. A member may never have been made. Each ion has the lowest form that any start reached. Other isomers weren't searched for, and may lie lower. The check that follows covers only the members that are marked as within it. On 16 measured thresholds of dissociative ionisation (of halomethanes, three hydrides and three carbonyls), ωB97M-V is off by a mean of 0.25 eV (2.1%), which passes the limit of 3% that was set beforehand, as do its trends."], "members": [{"member": "e⁻ + Cr(CO)4(OH2) → Cr(CO)4⁺ + H2O + 2 e⁻", "note": "The methods disagree on the spin of Cr(CO)4⁺: the quartet is lower in PBE0-D3(BJ) and r²SCAN-D4, by up to 0.15 eV. The relaxed Cr(CO)4⁺ is taken as the sextet in every method. ωB97M-V lies 0.68 eV outside the other functionals' range for this value, so the main value is unsure. In smaller compounds of transition metals where it did so, CCSD(T) usually lay towards the others.", "ωB97M-V": 7.23, "PBE0-D3(BJ)": 7.91, "r²SCAN-D4": 8.79, "B2GP-PLYP-D3(BJ)": 9.12}, {"member": "e⁻ + W(CO)4(OH2) → W(CO)4⁺ + H2O + 2 e⁻", "note": "ωB97M-V lies 0.37 eV outside the other functionals' range for this value, so the main value is unsure. In smaller compounds of transition metals where it did so, CCSD(T) usually lay towards the others.", "ωB97M-V": 8.99, "PBE0-D3(BJ)": 9.36, "r²SCAN-D4": 9.54, "B2GP-PLYP-D3(BJ)": 9.52}, {"member": "e⁻ + Fe(CO)4(OH2) → Fe(CO)4⁺ + H2O + 2 e⁻", "note": "The methods disagree on the spin of Fe(CO)4⁺: the quartet is lower in ωB97M-V, by up to 0.05 eV. The relaxed Fe(CO)4⁺ is taken as the doublet in every method. The double hybrid lies 0.84 eV outside the other functionals' range for this value. Either side may be wrong, as where one determinant describes a species badly.", "ωB97M-V": 7.3, "PBE0-D3(BJ)": 7.58, "r²SCAN-D4": 8.25, "B2GP-PLYP-D3(BJ)": 9.09}, {"member": "e⁻ + Ru(CO)4(OH2) → Ru(CO)4⁺ + H2O + 2 e⁻", "ωB97M-V": 7.46, "PBE0-D3(BJ)": 7.75, "r²SCAN-D4": 8.08, "B2GP-PLYP-D3(BJ)": 8.05}], "agreement": {"margin": 0.05, "all methods": {"on_each_member's_sign": {"agree": 4, "disagree": 0}, "on_each_pair's_order": {"agree": 3, "disagree": 3}}, "PBE0-D3(BJ) against ωB97M-V": {"on_each_member's_sign": {"agree": 4, "disagree": 0}, "on_each_pair's_order": {"agree": 4, "disagree": 2}, "mean_difference": 0.405, "mean_absolute_difference_as_percent_of_the_mean_size": 5.2, "mean_absolute_difference_in_changes_between_members_as_percent_of_their_mean_size": 23.5}, "r²SCAN-D4 against ωB97M-V": {"on_each_member's_sign": {"agree": 4, "disagree": 0}, "on_each_pair's_order": {"agree": 3, "disagree": 3}, "mean_difference": 0.92, "mean_absolute_difference_as_percent_of_the_mean_size": 11.9, "mean_absolute_difference_in_changes_between_members_as_percent_of_their_mean_size": 61.8}, "B2GP-PLYP-D3(BJ) against ωB97M-V": {"on_each_member's_sign": {"agree": 4, "disagree": 0}, "on_each_pair's_order": {"agree": 3, "disagree": 2, "too_close_to_tell": 1}, "mean_difference": 1.2, "mean_absolute_difference_as_percent_of_the_mean_size": 15.5, "mean_absolute_difference_in_changes_between_members_as_percent_of_their_mean_size": 97.1}}}, {"quantity": "the threshold at 0 K of dissociative attachment, with the electron on what remains, in eV", "methods_and_checks": ["A threshold is the least energy that an electron has to bring for the parts at rest, with no barrier or resonance calculated, and a negative one means that the step gives out energy. Single points in PySCF, in a triple-zeta basis with diffuse functions (quadruple zeta for CCSD(T)), on ωB97X-D3(BJ) structures, with a shared spin–orbit shift and, unless the value is vertical, zero-point energy. A member may never have been made. Each ion has the lowest form that any start reached. Other isomers weren't searched for, and may lie lower. Thresholds of attachment aren't checked against measurements."], "members": [{"member": "e⁻ + Cr(CO)4(OH2) → Cr(CO)4⁻ + H2O", "note": "In the reference determinant of B2GP-PLYP-D3(BJ), Cr(CO)4⁻ is a mixture of spins (⟨S²⟩ is 0.96, against 0.75 for a pure doublet), which makes B2GP-PLYP-D3(BJ) less sure.", "ωB97M-V": -0.53, "PBE0-D3(BJ)": -0.79, "r²SCAN-D4": -0.92, "B2GP-PLYP-D3(BJ)": -0.51}, {"member": "e⁻ + W(CO)4(OH2) → W(CO)4⁻ + H2O", "ωB97M-V": -0.7, "PBE0-D3(BJ)": -0.9, "r²SCAN-D4": -0.98, "B2GP-PLYP-D3(BJ)": -0.77}, {"member": "e⁻ + Fe(CO)4(OH2) → Fe(CO)4⁻ + H2O", "note": "The double hybrid lies 1.04 eV outside the other functionals' range for this value. Either side may be wrong, as where one determinant describes a species badly. In the reference determinant of B2GP-PLYP-D3(BJ), Fe(CO)4⁻ is a mixture of spins (⟨S²⟩ is 1.73, against 0.75 for a pure doublet), which makes B2GP-PLYP-D3(BJ) less sure.", "ωB97M-V": -1.59, "PBE0-D3(BJ)": -1.9, "r²SCAN-D4": -2.08, "B2GP-PLYP-D3(BJ)": -0.54}, {"member": "e⁻ + Ru(CO)4(OH2) → Ru(CO)4⁻ + H2O", "ωB97M-V": -1.38, "PBE0-D3(BJ)": -1.65, "r²SCAN-D4": -1.75, "B2GP-PLYP-D3(BJ)": -1.7}], "agreement": {"margin": 0.05, "all methods": {"on_each_member's_sign": {"agree": 4, "disagree": 0}, "on_each_pair's_order": {"agree": 3, "disagree": 2, "too_close_to_tell": 1}}, "PBE0-D3(BJ) against ωB97M-V": {"on_each_member's_sign": {"agree": 4, "disagree": 0}, "on_each_pair's_order": {"agree": 6, "disagree": 0}, "mean_difference": -0.26, "mean_absolute_difference_as_percent_of_the_mean_size": 24.8, "mean_absolute_difference_in_changes_between_members_as_percent_of_their_mean_size": 8.8}, "r²SCAN-D4 against ωB97M-V": {"on_each_member's_sign": {"agree": 4, "disagree": 0}, "on_each_pair's_order": {"agree": 6, "disagree": 0}, "mean_difference": -0.383, "mean_absolute_difference_as_percent_of_the_mean_size": 36.4, "mean_absolute_difference_in_changes_between_members_as_percent_of_their_mean_size": 16.8}, "B2GP-PLYP-D3(BJ) against ωB97M-V": {"on_each_member's_sign": {"agree": 4, "disagree": 0}, "on_each_pair's_order": {"agree": 3, "disagree": 2, "too_close_to_tell": 1}, "mean_difference": 0.17, "mean_absolute_difference_as_percent_of_the_mean_size": 34.8, "mean_absolute_difference_in_changes_between_members_as_percent_of_their_mean_size": 108.8}}}]}